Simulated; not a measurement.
{"formula": "C16H14N2O4Zn", "space_group": "P-1", "property": "electric field gradients and quadrupole couplings", "method": {"name": "r²SCAN+rVV10", "program": "dft", "known_error": "In our tests on 74 crystals, 83 quadrupole couplings of various elements lay typically 10% from the measured ones, and within 25% four times in five, though small ones can be far off."}, "notes": ["The gradients are for atoms at rest. Vzz is the tensor's principal value of largest size. A coupling is the size of eQVzz/h, for the isotope's tabulated quadrupole moment Q (Stone, IAEA, INDC(NDS)-0833, 2021). A site's number counts its element's sites in the structure's order.", "Our tests had no ²H, and no ¹⁴N in a molecule. Where water or a CH₃, NH₃ or NH₄ group turns, a measured coupling is an average, and can be far smaller.", "The remaining notes are on the crystal's structure and ground state.", "The gap in r²SCAN+rVV10 is typically 20 to 30% too narrow, by our tests."], "caution": "Some of these results are doubtful; see the notes after them.", "structure": {"cell": {"a": 8.08, "b": 8.883, "c": 11.086, "alpha": 92.65, "beta": 106.83, "gamma": 95.98}, "sites": [["N", "2i", 0.1259, 0.2564, 0.1545], ["N", "2i", 0.1444, 0.5524, 0.316], ["H", "2i", 0.0676, 0.7908, 0.0138], ["H", "2i", 0.1254, 0.1115, 0.6043], ["H", "2i", 0.125, 0.0993, 0.8725], ["H", "2i", 0.1544, 0.518, 0.5012], ["H", "2i", 0.157, 0.6011, 0.1382], ["H", "2i", 0.333, 0.2949, 0.3169], ["H", "2i", 0.369, 0.7396, 0.5929], ["H", "2i", 0.3539, 0.1019, 0.4733], ["H", "2i", 0.3745, 0.8296, 0.2157], ["H", "2i", 0.415, 0.062, 0.8734], ["H", "2i", 0.4074, 0.8416, 0.0018], ["H", "2i", 0.4289, 0.0135, 0.6139], ["H", "2i", 0.4568, 0.5572, 0.1189], ["H", "2i", 0.4577, 0.814, 0.782], ["Zn", "2i", 0.0286, 0.6399, 0.7549], ["C", "2i", 0.0493, 0.0048, 0.5601], ["C", "2i", 0.0625, 0.8726, 0.6374], ["C", "2i", 0.0687, 0.2022, 0.0333], ["C", "2i", 0.1757, 0.1418, 0.9711], ["C", "2i", 0.2041, 0.591, 0.4407], ["C", "2i", 0.2056, 0.638, 0.2383], ["C", "2i", 0.2926, 0.2485, 0.2191], ["C", "2i", 0.3022, 0.543, 0.8667], ["C", "2i", 0.3268, 0.7155, 0.4913], ["C", "2i", 0.3279, 0.7645, 0.2823], ["C", "2i", 0.3497, 0.1358, 0.037], ["C", "2i", 0.393, 0.8053, 0.4119], ["C", "2i", 0.407, 0.188, 0.1647], ["C", "2i", 0.4692, 0.4919, 0.9371], ["C", "2i", 0.4694, 0.0618, 0.5364], ["C", "2i", 0.4745, 0.0766, 0.9756], ["O", "2i", 0.0429, 0.2478, 0.405], ["O", "2i", 0.1766, 0.8834, 0.7433], ["O", "2i", 0.2032, 0.5922, 0.9264], ["O", "2i", 0.2621, 0.54, 0.7477]], "relaxed_in": "r²SCAN+rVV10", "starting_structure": "a measured one from the Crystallography Open Database"}, "values": {"sites": {"N1": {"Vzz_1e21_V_per_m2": -6.76, "asymmetry": 0.12, "Vzz_axis": "at 59° to its shortest bond (to C)", "isotope": "14N", "quadrupole_coupling_size_MHz": 3.34, "highest_NQR_line_MHz": 2.61}, "N2": {"Vzz_1e21_V_per_m2": -6.63, "asymmetry": 0.13, "Vzz_axis": "at 59° to its shortest bond (to C)", "isotope": "14N", "quadrupole_coupling_size_MHz": 3.28, "highest_NQR_line_MHz": 2.56}, "H1": {"Vzz_1e21_V_per_m2": 2.84, "asymmetry": 0.06, "isotope": "2H", "quadrupole_coupling_size_MHz": 0.196, "highest_NQR_line_MHz": 0.15}, "H2": {"Vzz_1e21_V_per_m2": 2.83, "asymmetry": 0.02, "isotope": "2H", "quadrupole_coupling_size_MHz": 0.196, "highest_NQR_line_MHz": 0.148}, "H3": {"Vzz_1e21_V_per_m2": 2.82, "asymmetry": 0.06, "isotope": "2H", "quadrupole_coupling_size_MHz": 0.195, "highest_NQR_line_MHz": 0.149}, "H4": {"Vzz_1e21_V_per_m2": 2.77, "asymmetry": 0.06, "isotope": "2H", "quadrupole_coupling_size_MHz": 0.191, "highest_NQR_line_MHz": 0.146}, "H5": {"Vzz_1e21_V_per_m2": 2.68, "asymmetry": 0.08, "isotope": "2H", "quadrupole_coupling_size_MHz": 0.185, "highest_NQR_line_MHz": 0.143}, "H6": {"Vzz_1e21_V_per_m2": 2.79, "asymmetry": 0.08, "isotope": "2H", "quadrupole_coupling_size_MHz": 0.193, "highest_NQR_line_MHz": 0.149}, "H7": {"Vzz_1e21_V_per_m2": 2.91, "asymmetry": 0.05, "isotope": "2H", "quadrupole_coupling_size_MHz": 0.201, "highest_NQR_line_MHz": 0.153}, "H8": {"Vzz_1e21_V_per_m2": 2.66, "asymmetry": 0.02, "isotope": "2H", "quadrupole_coupling_size_MHz": 0.184, "highest_NQR_line_MHz": 0.139}, "H9": {"Vzz_1e21_V_per_m2": 2.87, "asymmetry": 0.07, "isotope": "2H", "quadrupole_coupling_size_MHz": 0.198, "highest_NQR_line_MHz": 0.152}, "H10": {"Vzz_1e21_V_per_m2": 2.69, "asymmetry": 0.05, "isotope": "2H", "quadrupole_coupling_size_MHz": 0.186, "highest_NQR_line_MHz": 0.141}, "H11": {"Vzz_1e21_V_per_m2": 2.64, "asymmetry": 0.03, "isotope": "2H", "quadrupole_coupling_size_MHz": 0.182, "highest_NQR_line_MHz": 0.138}, "H12": {"Vzz_1e21_V_per_m2": 2.7, "asymmetry": 0.04, "isotope": "2H", "quadrupole_coupling_size_MHz": 0.187, "highest_NQR_line_MHz": 0.142}, "H13": {"Vzz_1e21_V_per_m2": 2.87, "asymmetry": 0.03, "isotope": "2H", "quadrupole_coupling_size_MHz": 0.198, "highest_NQR_line_MHz": 0.15}, "H14": {"Vzz_1e21_V_per_m2": 2.74, "asymmetry": 0.08, "isotope": "2H", "quadrupole_coupling_size_MHz": 0.189, "highest_NQR_line_MHz": 0.146}, "Zn": {"Vzz_1e21_V_per_m2": 1.89, "asymmetry": 0.32, "isotope": "67Zn", "quadrupole_coupling_size_MHz": 5.57, "highest_NQR_line_MHz": 1.64}, "C1": {"Vzz_1e21_V_per_m2": 3.42, "asymmetry": 0.44}, "C2": {"Vzz_1e21_V_per_m2": 3.65, "asymmetry": 0.32}, "C3": {"Vzz_1e21_V_per_m2": 3.13, "asymmetry": 0.77}, "C4": {"Vzz_1e21_V_per_m2": 2.88, "asymmetry": 0.02}, "C5": {"Vzz_1e21_V_per_m2": 3.36, "asymmetry": 0.81}, "C6": {"Vzz_1e21_V_per_m2": 3.13, "asymmetry": 0.8}, "C7": {"Vzz_1e21_V_per_m2": 2.92, "asymmetry": 0.81}, "C8": {"Vzz_1e21_V_per_m2": 3.65, "asymmetry": 0.32}, "C9": {"Vzz_1e21_V_per_m2": 2.77, "asymmetry": 0.07}, "C10": {"Vzz_1e21_V_per_m2": 2.65, "asymmetry": 0.15}, "C11": {"Vzz_1e21_V_per_m2": 4.05, "asymmetry": 0.13}, "C12": {"Vzz_1e21_V_per_m2": 3.94, "asymmetry": 0.18}, "C13": {"Vzz_1e21_V_per_m2": 2.92, "asymmetry": 0.03}, "C14": {"Vzz_1e21_V_per_m2": 3.31, "asymmetry": 0.48}, "C15": {"Vzz_1e21_V_per_m2": -0.92, "asymmetry": 0.82}, "C16": {"Vzz_1e21_V_per_m2": -1.13, "asymmetry": 0.63}, "O1": {"Vzz_1e21_V_per_m2": -9.68, "asymmetry": 0.99, "isotope": "17O", "quadrupole_coupling_size_MHz": 5.99, "highest_NQR_line_MHz": 1.59}, "O2": {"Vzz_1e21_V_per_m2": -12.4, "asymmetry": 0.4, "isotope": "17O", "quadrupole_coupling_size_MHz": 7.7, "highest_NQR_line_MHz": 2.24}, "O3": {"Vzz_1e21_V_per_m2": -9.87, "asymmetry": 0.94, "isotope": "17O", "quadrupole_coupling_size_MHz": 6.11, "highest_NQR_line_MHz": 1.63}, "O4": {"Vzz_1e21_V_per_m2": -11.2, "asymmetry": 0.57, "isotope": "17O", "quadrupole_coupling_size_MHz": 6.94, "highest_NQR_line_MHz": 1.97}}}, "ground_state": {"method": "r²SCAN+rVV10", "program": "dft", "energy_above_hull_meV_per_atom": 189, "magnetic_order": "none"}, "notes_on_the_results": {"notes": ["By Löwdin's projections, N1's p orbital along the axis of Vzz holds 1.59 electrons, and the two across it 1.20 each on average; N2's p orbital along the axis of Vzz holds 1.59 electrons, and the two across it 1.20 each on average. These counts move charge from anions to cations, so they compare only between sites with like neighbours, and to about 0.03 electron. In our tests such counts followed large changes of a gradient, but not always those of about 10%.", "Where the asymmetry is near 1, Vzz's sign and axis say little."]}, "run_times": {"this_property": ["r²SCAN+rVV10 single point with electric field gradients (74 atoms, 60 k-points): 50 s on 16 vCPUs (AMD EPYC).", "r²SCAN+rVV10 single point (74 atoms, 60 k-points): 66 s on 16 vCPUs (AMD EPYC).", "Together these used 31 vCPU-minutes."]}}